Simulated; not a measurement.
{"formula": "Li16Ta2ON8", "space_group": "R-3", "property": "orbital make-up of the electronic states", "method": {"name": "r²SCAN, with Löwdin's projections of the states", "program": "our DFT code", "known_error": "In our tests on 61 crystals, our DFT code and VASP agreed within 0.05 eV on a centre and 1 point on a share nine times in ten, but another choice of orbitals often changes a share by 10 to 60% of itself, and typically moves a centre by 0.1 eV, or by 0.3 for an early metal's d and 0.7 for a metal's p."}, "notes": ["Our DFT code projects the states on free atoms' orbitals, made orthogonal by Löwdin's method, and our own script averages over energy, so counts and shares are approximate.", "A shell's centre is the mean energy of the middle 80% of its filled states, over all its element's atoms, and its marks are the means around their 10% and 90% points. Its count includes its share of the bonds, so a formally empty shell has one too.", "What a shell has below the lowest energy that is counted, as in the 2s bands of N, O and F, is left out, so its count can be short.", "Energies are from the valence-band top, and states are counted down to −12 eV. A shell may have gaps between its marks, so its centre is a mean and needn't be a level. Weight in a distant band can pull a mark far out, and the centre too.", "The shares of the highest filled and the lowest empty state are means over any states that are degenerate with them. Those within 0.3 eV can differ, since a flatter band nearby can outweigh that state.", "These states are calculated without spin–orbit coupling, which would split Ta 5d.", "The remaining notes are on the crystal's structure and ground state.", "The gap in r²SCAN is typically 20 to 30% too narrow, by our tests."], "caution": "Some of these results are doubtful; see the notes after them.", "values": {"filled_shells": {"Ta 5d": {"electrons_per_atom": 3.0, "centre_eV": -2.3, "lower_mark_eV": -3.0, "upper_mark_eV": -1.4}, "O 2p": {"electrons_per_atom": 5.5, "centre_eV": -2.3, "lower_mark_eV": -3.0, "upper_mark_eV": -1.4}, "N 2p": {"electrons_per_atom": 4.6, "centre_eV": -1.34, "lower_mark_eV": -2.8, "upper_mark_eV": -0.2}}, "shares_within_0.3_eV_of_the_valence_band_top_percent": {"N 2p": 92, "O 2p": 1, "Ta 5d": 1, "the rest": 6}, "shares_within_0.3_eV_of_the_conduction_band_bottom_percent": {"Ta 5d": 23, "N 2p": 18, "the rest": 59}, "shares_of_the_highest_filled_state_percent": {"N 2p": 95, "the rest": 5}, "shares_of_the_lowest_empty_state_percent": {"Ta 5d": 18, "N 2p": 17, "the rest": 64}}, "structure": {"cell": {"a": 5.939, "c": 25.298}, "sites": [["Li", "6c", 0, 0, 0.0775], ["Li", "6c", 0, 0, 0.4174], ["Li", "18f", 0.0076, 0.3676, 0.3097], ["Li", "18f", 0.0239, 0.3898, 0.8085], ["Ta", "6c", 0, 0, 0.2494], ["O", "3a", 0, 0, 0], ["N", "6c", 0, 0, 0.3265], ["N", "18f", 0.0011, 0.3119, 0.2246]], "relaxed_in": "r²SCAN", "starting_structure": "a calculated one from the Materials Project"}, "ground_state": {"method": "r²SCAN", "program": "our DFT code", "energy_above_hull_meV_per_atom": 0, "magnetic_order": "none"}, "notes_on_the_results": {"notes": ["The rest of the states lies in shells that aren't named, such as most elements' outer s, or in no orbital, as between the atoms. At the conduction-band bottom it is so large that the named shells are a poor description. Most metals' empty p shells aren't projected on, so their neighbours' counts and shares take in part of that weight."]}, "run_times": {"this_property": ["Our DFT code, r²SCAN single point with density of states (27 atoms, 5×5×5 k-mesh, 11×11×11 k-mesh for the density of states): 39 s on 16 vCPUs (AMD EPYC)."]}}